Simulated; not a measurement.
{"formula": "Sc5Pt4Ge6", "space_group": "Immm", "property": "electric field gradients and quadrupole couplings", "method": {"name": "r²SCAN", "program": "dft", "known_error": "These runs use's own PAW data, which differ from the ground state's."}, "notes": ["The gradients are for atoms at rest. Vzz is the tensor's principal value of largest size. A coupling is the size of eQVzz/h, for the isotope's tabulated quadrupole moment Q (Stone, IAEA, INDC(NDS)-0833, 2021). A site's number counts its element's sites in the structure's order.", "Spin–orbit coupling is left out, which can move the gradients at and beside Pt. In our tests it moved some heavy elements' by next to nothing, and Bi's in Bi₂Se₃ by over half.", "We haven't compared a gradient at Pt with measurement, so the known error doesn't cover it."], "values": {"sites": {"Sc1": {"Vzz_1e21_V_per_m2": -2.01, "asymmetry": 0.52, "isotope": "45Sc", "quadrupole_coupling_size_MHz": 10.7, "highest_NQR_line_MHz": 2.23}, "Sc2": {"Vzz_1e21_V_per_m2": 1.61, "asymmetry": 0.07, "isotope": "45Sc", "quadrupole_coupling_size_MHz": 8.59, "highest_NQR_line_MHz": 1.84}, "Sc3": {"Vzz_1e21_V_per_m2": -0.69, "asymmetry": 0.13, "isotope": "45Sc", "quadrupole_coupling_size_MHz": 3.68, "highest_NQR_line_MHz": 0.787}, "Pt": {"Vzz_1e21_V_per_m2": 15.8, "asymmetry": 0.46, "Vzz_axis": "towards a neighbouring Ge"}, "Ge1": {"Vzz_1e21_V_per_m2": 5.42, "asymmetry": 0.62, "isotope": "73Ge", "quadrupole_coupling_size_MHz": 25.7, "highest_NQR_line_MHz": 4.14}, "Ge2": {"Vzz_1e21_V_per_m2": 7.1, "asymmetry": 0.57, "isotope": "73Ge", "quadrupole_coupling_size_MHz": 33.7, "highest_NQR_line_MHz": 5.46}}}, "structure": {"cell": {"a": 4.063, "b": 9.683, "c": 13.355}, "sites": [["Sc", "2a", 0, 0, 0], ["Sc", "4h", 0, 0.1702, 0.5], ["Sc", "4i", 0, 0, 0.2714], ["Pt", "8l", 0, 0.2667, 0.1669], ["Ge", "4j", 0.5, 0, 0.4087], ["Ge", "8l", 0, 0.3737, 0.3566]], "relaxed_in": "r²SCAN", "starting_structure": "a calculated one, made by putting other elements into a structure from the Materials Project or the Crystallography Open Database and relaxing it with the learned potential PET-OMat"}, "ground_state": {"method": "r²SCAN", "program": "dft", "energy_above_hull_meV_per_atom": 36, "magnetic_order": "none"}, "notes_on_the_results": {"notes": ["By Löwdin's projections in the DFT code, Pt's d orbitals hold 9.02 electrons, and dxy + dx²−y² − (dxz + dyz)/2 − dz² is −0.02, with z along the axis of Vzz. These counts move charge from anions to cations, so they compare only between sites with like neighbours, and to about 0.03 electron. A positive imbalance makes Vzz more positive, but uneven p orbitals, which aren't counted, often outweigh it.", "The gradient at Pt is what is left of large parts that cancel.", "At Sc1, Sc2, Sc3, Ge1 and Ge2, a coarser mesh of k-points may change the gradient by up to a quarter, or by 0.04 × 10²¹ V/m² where it is small."]}, "run_times": {"this_property": ["r²SCAN single point with electric field gradients (15 atoms, 768 k-points): 86 s on 4 vCPUs (Intel Xeon).", "r²SCAN single point with electric field gradients on a coarser k-mesh as a check (15 atoms, 375 k-points): 1.9 min on 4 vCPUs (Intel Xeon).", "r²SCAN single point (15 atoms, 375 k-points): 23 s on 16 vCPUs (AMD EPYC).", "Together these used 19 vCPU-minutes."]}}